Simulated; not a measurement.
{"step": "SiF2N(CH3)2* → SiFN(CH3)2* + F*", "face": "C54-TiSi₂(111)", "about": "Part of a network of reactions for the thermal atomic layer deposition of TiSi2 on itself. The slab was cut from the crystal at rev-vdW-DF2's lattice (a = 4.805, b = 8.267, c = 8.541 Å), and is 6.9 Å thick, with its lowest 42% of atoms held and Si outermost. In rev-vdW-DF2 it had the lowest surface energy of 26 endings of 9 low-index faces that aren't polar, each in its smallest cell, at chemical potentials midway between those of the film's equilibria with its two neighbouring solids. In rev-vdW-DF2's tests of this slab with Cl, CO and an adatom, a finer k-mesh than the energies' moved an energy of adsorption by up to 0.01 eV (1.1%), a wider cell (where the site was the same) by 0.006 eV (0.5%), and more held layers by 0.04 eV (3.5%), where the percentages are of those energies' mean size. The film is taken to be this form of the crystal, though it may grow in another, or be amorphous.", "method": "Plane-wave PAW DFT in our DFT code. rev-vdW-DF2 made the structures and vibrations, from starts that learned potentials proposed, and r²SCAN+rVV10, optB88-vdW and RPBE are single points on those structures. optB88-vdW is close kin to rev-vdW-DF2, so their agreement shows little, and RPBE has no dispersion, so it binds large fragments too weakly. A star marks what is adsorbed. Each fragment is alone in its cell on a clean face, where a film that grows is crowded and rough. Energies are electronic, with no zero-point energy unless they say so. The slab is Ti24Si48, with its lowest 30 atoms held, in a cell of 1.36 nm² by 25 Å, with a dipole correction. Its k-mesh is 2×2 shifted for structures and 3×3 for energies, which are extrapolated from a Gaussian smearing of 0.2 eV. Each energy had a search for lower electronic states. rev-vdW-DF2's also tested for a magnet, and the other methods have spin only where it found one. Wavenumbers are with the slab held still, so by the reduced mass the stretch of a bond to one of its atoms is too low, by up to about half where that atom is much the lighter. Reactants and products are each at their lowest found, and apart, from runs that aren't among those timed here. Atoms count as bonded within 1.22 times the sum of their covalent radii plus 0.1 Å, and hollows of different stacking aren't told apart.", "search": "The learned potential PET-MAD began 18 scans and 40 guesses with the bonds half made, and refined the lowest, which it also tried at 24 other places. Another learned potential climbed from 32 copies of the lowest tops. DFT tried 3 of the lowest paths, and a lower one may exist. Moves between sites and conformers are taken to be faster than the step. One calculator jumped between all these structures, which is the likely cause of any warning on its trajectory's energy.", "known_errors": ["Against 15 barriers of small molecules on Ru, Rh, Ir and NiAl, derived from measurements (three are those of functionals that match molecular beams, one of them RPBE), the mean absolute error was 0.41 eV (46% of the mean size) in rev-vdW-DF2, 0.50 (55%) in r²SCAN+rVV10, 0.35 (39%) in optB88-vdW and 0.16 (18%) in RPBE. On average rev-vdW-DF2 put the 7 from the gas 0.56 eV (77%) too low, the 5 splittings on the surface 0.29 eV (31%) too low and the 3 recombinations 0.28 eV (22%) too high. In rev-vdW-DF2, 29 differences between them of over 0.2 eV (0.87 on average) were 58% off, and 86% had the right sign. So rev-vdW-DF2 missed our pass mark (0.2 eV and 25%, with differences under 50% off and 85% right in sign). RPBE met it. Trends between faces are barely tested. No measured case had a halogen, a precursor or a large ligand, or was on Mo or a silicide.", "A random 162 steps were searched again on PET-MAD alone, about three times as hard and from another seed. In rev-vdW-DF2 its top was over 0.1 eV lower (about 14% of a typical barrier) in 24, and that much higher in 11. Only 10 of the lower ones were converged saddles that lead to the products, and those were at most 0.5 eV lower.", "As a test of the program alone, VASP made r²SCAN+rVV10 single points on the same structures for 1099 steps of smaller fragments without spin. Its barriers differed from our DFT code's by a mean 0.004 eV (0.6% of their mean size), and by at most 0.03."], "outcome": "The top is a saddle that was converged on DFT's forces, with a negative curvature along its mode. DFT relaxations from its two sides gave the structures before and after it. Those could stop at 0.05 eV/Å, so either may be a shelf and no true minimum.", "top_above_the_reactants_eV": {"rev-vdW-DF2": 0.85, "r²SCAN+rVV10": 0.94, "optB88-vdW": 0.84, "RPBE": 0.7, "range": "0.24 eV, 29% of their mean size (0.10 eV without RPBE)"}, "reaction_energy_eV": {"rev-vdW-DF2": 0.81, "r²SCAN+rVV10": 0.94, "optB88-vdW": 0.84, "RPBE": 0.69, "range": "0.25 eV, 30% of their mean size (0.13 eV without RPBE)", "signs": "agree"}, "rates": {"about": "By transition-state theory, at kT/h over the highest in free energy of the top and the two sides, with no tunnelling, diffusion or count of equivalent paths. Where two fragments meet, a constant is per site, and is to be multiplied by both coverages. The adsorbate's atoms vibrate harmonically on a rigid slab, with imaginary modes and those under 50 cm⁻¹ raised to that, which understates the entropy of what is loosely bound.", "°C": [200, 300, 400], "forward": {"rev-vdW-DF2_zero_point_change_to_the_top_eV": -0.05, "rev-vdW-DF2_prefactor_over_the_top_at_300_°C_per_s": "3.3e+13", "log10_rate_constant_per_s": {"rev-vdW-DF2": [5.0, 6.5, 7.6], "r²SCAN+rVV10": [3.9, 5.7, 6.9], "optB88-vdW": [4.9, 6.5, 7.6], "RPBE": [6.5, 7.8, 8.7], "range": [2.6, 2.1, 1.8], "range_without_RPBE": [1.1, 0.8, 0.7]}}, "backward": {"rev-vdW-DF2_zero_point_change_to_the_top_eV": -0.01, "rev-vdW-DF2_prefactor_over_the_top_at_300_°C_per_s": "1.0e+13", "log10_rate_constant_per_s": {"rev-vdW-DF2": [12.8, 12.8, 12.9], "r²SCAN+rVV10": [13.0, 13.1, 13.1], "optB88-vdW": [13.0, 13.1, 13.1], "RPBE": [13.0, 13.0, 13.0], "range": [0.2, 0.3, 0.2], "range_without_RPBE": [0.2, 0.3, 0.2]}}}, "in_rev-vdW-DF2": {"apart": {"SiF2N(CH3)2*": "N to 1 Si; Si to 1 Si and 1 Ti", "SiFN(CH3)2*": "N to 1 Si; Si to 2 Si and 1 Ti", "F*": "F to 1 Si"}, "along_the_path": {"before": {"eV_against_the_top_on_the_structures_mesh": -0.82, "parting_Si10–F12_Å": 1.63, "bonded": "N to 1 Si; Si to 1 Si and 1 Ti"}, "top": {"eV_against_the_top_on_the_structures_mesh": 0.0, "parting_Si10–F12_Å": 2.02, "bonded": "Si to 2 Si and 1 Ti; F to 1 Si"}, "after": {"eV_against_the_top_on_the_structures_mesh": -0.1, "parting_Si10–F12_Å": 3.07, "bonded": "Si to 1 Si and 1 Ti; F to 1 Si"}}, "at_the_top": {"bonds_to_the_slab_Å": {"Si10–Ti(s)": [2.53], "Si10–Si(s)": [2.83, 2.9], "F12–Si(s)": [1.82]}, "own_bonds_Å": {"C1–N5": 1.46, "N5–C6": 1.45, "N5–Si10": 1.72, "Si10–F11": 1.62, "Si10–F12": 2.02}, "bader_charge_e": -0.69, "bader_charges_e": {"C1": 0.34, "N5": -1.44, "C6": 0.34, "Si10": 1.79, "F11": -0.87, "F12": -0.9}, "work_function_eV": {"clean": 4.68, "with_it": 4.46}, "d_band_centre_of_the_bonded_atoms_when_clean_eV": 1.13, "largest_move_of_a_slab_atom_Å": 0.24, "wavenumbers_cm-1": "67i 41 57 77 97 114 129 162 198 220 247 257 307 352 396 445 662 796 973 1052 1079 1127 1156 1270 1393 1415 1418 1440 1445 1467 2878 2900 2932 2947 3005 3050", "structure_Å": "C1 0.00 0.00 4.20; H2 -0.74 -0.54 4.81; H3 0.98 -0.48 4.34; H4 0.06 1.04 4.58; N5 -0.40 -0.02 2.80; C6 -1.69 0.61 2.57; H7 -1.99 0.52 1.52; H8 -2.46 0.12 3.19; H9 -1.67 1.69 2.83; Si10 0.73 -0.34 1.54; F11 1.80 -1.31 2.29; F12 1.93 1.25 1.84; Ti(s) 0.44 -0.14 -0.96; Si(s) -1.21 -1.84 -0.02; Si(s) 1.77 1.88 0.14"}}, "run_times": ["a search for a fragment's poses with the learned potential PET-MAD (84 atoms): 466 s on 16 vCPUs (AMD EPYC).", "a search for a step's saddles with the learned potential PET-MAD (84 atoms): 331 s on 16 vCPUs (AMD EPYC).", "rev-vdW-DF2 search for a saddle and its ends in our DFT code, with the learned potential PET-MAD choosing the steps (84 atoms): 816 s on 16 vCPUs (AMD EPYC).", "rev-vdW-DF2 relaxation of a slab in our DFT code (72 atoms): 25 s on 16 vCPUs (AMD EPYC).", "rev-vdW-DF2 single point on a slab in our DFT code, with a search for lower electronic states, 3 runs (72 to 84 atoms): 14 to 272 s each on 16 vCPUs (AMD EPYC).", "r²SCAN+rVV10 single point on a slab in our DFT code, with a search for lower electronic states, 2 runs (72 to 84 atoms): 85 to 141 s each on 16 vCPUs (AMD EPYC).", "optB88-vdW single point on a slab in our DFT code, with a search for lower electronic states, 2 runs (72 to 84 atoms): 27 to 130 s each on 16 vCPUs (AMD EPYC, Intel Xeon).", "RPBE single point on a slab in our DFT code, with a search for lower electronic states, 2 runs (72 to 84 atoms): 19 to 29 s each on 16 vCPUs (AMD EPYC).", "searches for saddles and their ends with a learned potential, and not DFT (84 atoms): 41 s on one shared H100.", "rev-vdW-DF2 force constants of an adsorbate by finite differences in our DFT code, 2 runs (84 atoms): 432 to 522 s each on 16 vCPUs (AMD EPYC)."]}